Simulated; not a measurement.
{"formula": "V2O3", "space_group": "C2/c", "property": "dielectric response", "method": {"name": "PBEsol+U (U = 2.4 eV on V) perturbation theory, at 0 K, in its magnetic order", "program": "dft", "known_error": "In our tests of PBEsol on magnetic insulators, nearly all with a U, the electronic permittivity was typically 17% above the measured one (17 crystals, whose mean errors ran from 5 to 40%), and the static one typically 15% off, mostly too high, and at worst by about 43% (19, many measured at room temperature)."}, "notes": ["The indices and the reflectance, at normal incidence, hold well below the gap and above the vibrations, and the polarisability is by Clausius and Mossotti's relation. A single permittivity is a mean over directions, and the single index and the reflectance follow from the mean electronic permittivity. The principal indices are listed lowest first, and the birefringence is their spread.", "Tensors have x along a and y in the plane of a and b, and a Born tensor is that of the atom at its site's listed position, with a row for each direction of the field. An element's sites are numbered in the structure's order.", "The listed frequencies are harmonic, at Γ and transverse, with each degenerate set given once. Stability away from Γ wasn't calculated.", "The remaining notes are on the crystal's structure and ground state.", "In our tests on oxides, the gap in r²SCAN with a U missed measured ones by 0.5 eV on average, and was about as often too wide as too narrow.", "r²SCAN+U can choose the wrong magnetic order, or give one to a crystal that really has none.", "With a U, an order of the d orbitals can distort a crystal far more than it really does."], "caution": "Some of these results are doubtful; see the notes after them.", "values": {"static_permittivity": 17.2, "electronic_permittivity": 8.7, "ionic_permittivity": 8.52, "refractive_index": 2.95, "principal_refractive_indices": [2.698, 2.956, 3.176], "birefringence": 0.478, "reflectance_below_the_gap": 0.244, "electronic_polarisability_Å3_per_formula_unit": 8.62, "static_permittivity_tensor": [[19.7, 0, 0], [0, 12.9, 0], [0, 0, 19.1]], "electronic_permittivity_tensor": [[9.3, 0, 0.67], [0, 7.28, 0], [0.67, 0, 9.52]], "born_charges_e": [{"site": "V", "mean": 3.59, "tensor": [[3.91, -0.2, -0.18], [0.08, 3.27, -0.02], [-0.23, -0.69, 3.61]]}, {"site": "O1", "mean": -2.5, "tensor": [[-2.21, 0, 0.96], [0, -2.31, 0], [1.58, 0, -2.98]]}, {"site": "O2", "mean": -2.34, "tensor": [[-2.8, -0.14, -0.3], [-0.17, -2.11, 0.57], [-0.55, 0.65, -2.12]]}], "infrared_active_frequencies_cm-1": [250, 288, 332, 348, 356, 423, 447, 466, 492, 539, 550, 602], "permittivity_that_each_adds": [0.11, 0.02, 0.74, 1.38, 0.15, 0.02, 2.34, 0.93, 1.5, 1.15, 0.16, 0.02], "other_optical_frequencies_cm-1": [213, 229, 249, 282, 293, 333, 337, 340, 402, 439, 443, 507, 566, 589, 645], "highest_polar_longitudinal_frequency_cm-1": 691}, "structure": {"cell": {"a": 8.631, "b": 5.074, "c": 5.545, "beta": 123.34}, "sites": [["V", "8f", 0.0955, 0.2469, 0.0482], ["O", "4e", 0, 0.0696, 0.25], ["O", "8f", 0.1527, 0.4, 0.7579]], "relaxed_in": "r²SCAN+U (U = 1 eV on V)", "starting_structure": "a measured one from the Crystallography Open Database"}, "ground_state": {"method": "r²SCAN+U", "program": "dft", "energy_above_hull_meV_per_atom": 0, "magnetic_order": "antiferromagnetic", "kind_of_order_is_decided_in_this_method": false}, "notes_on_the_results": {"notes": ["Perturbation theory here doesn't take r²SCAN+U with spin, so the crystal was relaxed again in PBEsol+U, with a U of 2.4 eV on V. These results are for that crystal, and the structure that is given is the one from which it began. The new cell is 1.0% smaller, and its gap on the k-mesh is 0.71 eV.", "Of the 8.52 that the ions add to the mean permittivity, 2.34 comes from the vibration at 447 cm⁻¹ (kinetic energy 78% O and 22% V), 1.50 from that at 492 cm⁻¹ (73% O and 27% V) and 1.38 from that at 348 cm⁻¹ (80% O and 20% V). The lowest vibration that adds 0.1 or more is at 250 cm⁻¹ (82% V and 18% O), and adds 0.11. The polar vibrations' mean frequency, weighted by what each adds and taken over inverse squares, is 421 cm⁻¹.", "The lowest optical vibration's kinetic energy is 90% V, and the highest one's 100% O.", "With so narrow a gap the electronic permittivity can be far off.", "Whether it has a gap depends on its magnetic state, since it is a metal in at least one other that was tried.", "The structure's symmetry forbids piezoelectricity.", "A separate calculation in HSE06, on the structure that is given, gave a mean electronic permittivity of 5.69. HSE06 was usually the nearer to measurement in our tests on magnets, so this record's electronic permittivity and indices may be too high by more than its known error says. But with so narrow a gap HSE06's can be far off too.", "The remaining notes are on the crystal's structure and ground state.", "The crystal's relaxation began in space group R-3c with 10 atoms in the primitive cell, and didn't keep that symmetry.", "The magnetic order is undecided, since the states that were compared may fill their orbitals differently.", "Against the structure on which the magnetic orders were first compared, the lowest one's relaxation strains the crystal by up to 2.5% and shifts atoms by up to 0.07 Å."]}, "run_times": {"this_property": ["PBEsol+U single point, 4 runs (20 atoms, spin-polarised): from 9 s (36 k-points, light settings) to 25 s (48 k-points) on 4 vCPUs (AMD EPYC), summing to 68 s.", "PBEsol+U single point, 2 runs (20 atoms, spin-polarised): 17 s (200 k-points) and 49 s (256 k-points) on 16 vCPUs.", "PBEsol+U search for the lowest filling of the orbitals, 2 runs (20 atoms, 18 k-points, spin-polarised, light settings): 7 to 44 s each on 4 vCPUs (AMD EPYC).", "PBEsol+U relaxation (20 atoms, 96 k-points, spin-polarised, 6 steps): 41 s on 16 vCPUs (AMD EPYC).", "PBEsol+U single point with band energies, 2 runs (20 atoms, 200 k-points, spin-polarised): 13 s (bands at 33 k-points) and 39 s (bands at 194 k-points) on 16 vCPUs (AMD EPYC).", "PBEsol+U DFPT Γ-point phonons, permittivity and Born charges with their ground state (20 atoms, 120 k-points, 640-point k-mesh for the field's response in a reduced basis, spin-polarised): 32 min on 32 vCPUs (Intel Xeon).", "Together these used 18 vCPU-hours."]}}